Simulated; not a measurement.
{"step": "Ti(N(CH3)2)2Cl2* → Ti(CH3NCH2)(N(CH3)2)Cl2* + H*", "covered_by": "CH3*, 10 in the cell, or 7.3 a nm²", "face": "γ-TiAl(110)", "about": "Part of a network of reactions for the thermal atomic layer deposition of TiAl on itself. The slab was cut from the crystal at rev-vdW-DF2's lattice (a = 2.808, c = 4.064 Å), and is 8.4 Å thick, with its lowest 57% of atoms held and Al outermost. Its indices are those of the usual four-atom cell, whose a is √2 times that one. In rev-vdW-DF2 it had the lowest surface energy, by only 1 to 3%, of 8 endings of 5 low-index faces that aren't polar, each in its smallest cell, at chemical potentials midway between those of the film's equilibria with its two neighbouring solids. In rev-vdW-DF2's tests of this slab with Cl, CO and an adatom, a finer k-mesh than the energies' moved an energy of adsorption by up to 0.02 eV (1.3%), a wider cell (where the site was the same) by 0.02 eV (1.4%), and more held layers by 0.09 eV (6.0%), where the percentages are of those energies' mean size. The film is taken to be this form of the crystal, though it may grow in another, or be amorphous. The clean slab has no moment in rev-vdW-DF2, but r²SCAN+rVV10 has a magnetic state that is 5 meV an atom lower, which isn't used.", "method": "Plane-wave PAW DFT in our DFT code. rev-vdW-DF2 made the structures and vibrations, from starts that learned potentials proposed, and r²SCAN+rVV10, optB88-vdW and RPBE are single points on those structures. optB88-vdW is close kin to rev-vdW-DF2, so their agreement shows little. RPBE has no dispersion, so it binds large fragments too weakly, to the slab and to each other. A star marks what is adsorbed. Energies are electronic, with no zero-point energy unless they say so. PET-MAD ran with D3 dispersion. The slab is Al48Ti36, with its lowest 48 atoms held, in a cell of 1.37 nm² by 30 Å, with a dipole correction. Its k-mesh is 2×2 shifted for structures and 3×3 for energies, which are extrapolated from a Gaussian smearing of 0.2 eV. Each energy had a search for lower electronic states. rev-vdW-DF2's also tested for a magnet, and the other methods have spin only where it found one. In a bond or a structure the slab's atoms are marked (s) and the layer's (l), and z is from the slab's highest atom under the layer alone. Atoms count as bonded within 1.22 times the sum of their covalent radii plus 0.1 Å, and hollows of different stacking aren't told apart. Wavenumbers are with the slab held still, so by the reduced mass the stretch of a bond to one of its atoms is too low, by up to about half where that atom is much the lighter. The layer is held still too, so the stretch of a heavy atom's bond to one of its light atoms can be several times too low. The layer's copies are spectators, and whatever the equation names is added to them. Every structure has that same count, which stay whole on the slab but are arranged anew, and its energy is taken against the layer alone, as its own search arranged it, which needn't be the lowest way. What is added can squeeze the spectators into the rest of a small cell, which can cost more than on a wide face at this coverage. Only a metal atom that is added, bare or in a complex, may bond to spectators, and not if one of its ligands is their like. Any other bond to one counts as another species, and so as another step. Whether such a layer would form, or last at a process's temperature, isn't tested here. Each reactant and product is at its lowest found, in a cell of its own with the whole layer. But Ti(N(CH3)2)2Cl2* was sought by landing the free molecule, so a lower form may lie behind a barrier. A path may pass through such a form, and the values still count from the given one.", "the_layer_alone_in_rev-vdW-DF2": {"copies_by_their_bonds": {"C to 1 Al": 8, "C to 1 Al and 2 Ti; H to 1 Ti (×2)": 2}, "it_rebuilds_the_face": "It moves atoms of the slab by up to about 1.2 Å."}, "search": "The learned potential PET-MAD began 18 scans and 40 guesses with the bonds half made, tried tops in 112 further arrangements of the spectators, and refined the lowest.", "known_errors": ["Against 15 barriers of small molecules on Ru, Rh, Ir and NiAl, derived from measurements (three are those of functionals that match molecular beams, one of them RPBE), the mean absolute error was 0.41 eV (46% of the mean size) in rev-vdW-DF2, 0.50 (55%) in r²SCAN+rVV10, 0.35 (39%) in optB88-vdW and 0.16 (18%) in RPBE. On average rev-vdW-DF2 put the 7 from the gas 0.56 eV (77%) too low, the 5 splittings on the surface 0.29 eV (31%) too low and the 3 recombinations 0.28 eV (22%) too high. In rev-vdW-DF2, 29 differences between them of over 0.2 eV (0.87 on average) were 58% off, and 86% had the right sign. So rev-vdW-DF2 missed our pass mark (0.2 eV and 25%, with differences under 50% off and 85% right in sign). RPBE met it. Trends between faces are barely tested. No measured case had a halogen, a precursor or a large ligand, or was on Mo or a silicide.", "In all 26 whole reactions that were checked against tabulated enthalpies (of metal halides, carbonyls and RuO₄), all four methods put the way from the gaseous precursor to the film too far uphill, by a mean 1.6 to 1.9 eV a molecule (47% to 57% of the mean size). Their spread doesn't show this error, and how it's shared among the steps is unknown.", "That check is of clean faces. Among spectators only two values were checked, water's binding among O on Ru and CO's barrier to burning among O on Rh (with 0.44 of a layer, against the measured 0.5), and the mean absolute error was 0.18 eV (20% of the mean size) in rev-vdW-DF2, 0.33 (37%) in r²SCAN+rVV10, 0.18 (21%) in optB88-vdW and 0.27 (30%) in RPBE. These are too few for a pass.", "A lower arrangement may exist. A fragment that is no step's reactant has seldom had such a start.", "Of 161 random states and tops on covered faces, a search twice as long from another seed found one lower by over 0.1 eV for 29 (18%), by 1.12 eV at most, and only a higher one for 25. It found one for 1 of the 2 that had none.", "In 14 random cases with no spin in the narrower cells, VASP's r²SCAN+rVV10 gave the saddles' heights over their two ends within 0.008 eV of this program's on average (1.0% of their mean size), and 0.04 eV at worst."], "outcome": "Its barrier is unknown, which doesn't show that the step is slow. At the top that was found, a spectator had reacted or been pushed off, or an atom of the slab had left its site. That may mean that the layer leaves it no room or reacts with it, or only that the search failed.", "notes": ["Ti(N(CH3)2)2Cl2* is bound differently on the clean face (Ti to 4 Al and 1 Ti; N to 1 Al (×2); Cl to 1 Al (×2)), so the two faces' values are of unlike states."], "doubts": ["Some of these results are doubtful; see the notes after them."], "notes_on_the_results": {"doubts": ["Ti(N(CH3)2)2Cl2*, with the layer, moves an atom of the slab by about 1.62 Å, so it doesn't simply lie on the face as that was cut.", "In rev-vdW-DF2 1 of 6 starts of Ti(N(CH3)2)2Cl2* didn't stay as they were. The lowest of those bonded to a spectator, or changed or pushed off one, 0.16 eV above the given state."]}, "run_times": ["a search for a fragment's layers with the learned potential PET-MAD (172 atoms): 9,040 s on 16 vCPUs (AMD EPYC).", "anneals by molecular dynamics, and relaxations with a learned potential, and not DFT (124 atoms): 92 s on one shared H100.", "relaxations with a learned potential, and not DFT (124 atoms): 2 s on one shared H100.", "rev-vdW-DF2 relaxation of a slab in our DFT code, 4 runs (124 atoms): 232 to 389 s each on 16 vCPUs (AMD EPYC).", "rev-vdW-DF2 single point on a slab in our DFT code, with a search for lower electronic states, 4 runs (124 to 145 atoms): 22 to 1,076 s each on 16 vCPUs (AMD EPYC, Intel Xeon).", "a search for a fragment's poses with the learned potential PET-MAD (105 atoms): 1,780 s on 16 vCPUs (AMD EPYC).", "a search for a step's saddles with the learned potential PET-MAD, 2 runs (105 to 145 atoms): 1,109 to 2,988 s each on 16 vCPUs (AMD EPYC).", "a search for a fragment's poses among spectators with the learned potential PET-MAD (145 atoms): 2,433 s on 16 vCPUs (AMD EPYC).", "rev-vdW-DF2 search for a saddle and its ends in our DFT code, with the learned potential PET-MAD choosing the steps (145 atoms): 1,791 s on 16 vCPUs (AMD EPYC).", "r²SCAN+rVV10 single point on a slab in our DFT code, with a search for lower electronic states, 2 runs (124 to 145 atoms): 508 to 607 s each on 16 vCPUs (Intel Xeon).", "optB88-vdW single point on a slab in our DFT code, with a search for lower electronic states, 2 runs (124 to 145 atoms): 55 to 90 s each on 16 vCPUs (AMD EPYC).", "RPBE single point on a slab in our DFT code, with a search for lower electronic states, 2 runs (124 to 145 atoms): 40 to 168 s each on 16 vCPUs (AMD EPYC, Intel Xeon).", "rev-vdW-DF2 force constants of an adsorbate by finite differences in our DFT code, 4 runs (145 atoms): 616 to 1,757 s each on 16 vCPUs (AMD EPYC, Intel Xeon)."]}